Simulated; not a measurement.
{"formula": "KTl", "space_group": "P6_3/mmc", "property": "Seebeck coefficient against doping and temperature", "of": {"carriers": "electrons"}, "method": {"name": "Boltzmann equation at a constant relaxation time, on HSE06's bands with spin–orbit coupling, as our own script fitted them to its levels and r²SCAN's", "program": "The DFT code and BoltzTraP2 26.3.1", "known_error": "In our tests on five undoped semimetals at 300 K, it had the wrong sign in two, and missed the measured coefficients by 8 to 79 μV/K, while it gave another, Fe₂VAl, a false gap of about 1 eV. In later tests with the DFT code on ScAs and WSi₂, whose bands overlap by over 1 eV, it had the right signs, and missed their small coefficients by up to 7 μV/K. In our tests on 16 doped crystals with gaps under 1 eV in r²SCAN, it missed 66 measured coefficients by 20 μV/K in the median, and nine in ten by under 70."}, "notes": ["BoltzTraP2 interpolated the bands from 214 k-points that symmetry leaves distinct, and misses further points near the edges by about 4 meV.", "Each mass is that of one parabolic band with as many electrons and the same conductivity or Seebeck coefficient. Those are of the electrons alone, and count the undoped crystal's own among them.", "The values without an axis are for grains of all orientations side by side.", "While one sign of carrier conducts, the coefficient depends on how the relaxation time changes with energy, and not on its length. The second set of values has scattering in proportion to the density of states, which in doped crystals missed measurements by more, nearly always falling short, and sometimes had the wrong sign. Among undoped semimetals it had the measured sign in CoSi, NbP, NbAs, TaAs and ScAs, but on r²SCAN's bands not in Fe₂VAl.", "Doping only moves the Fermi level in the static crystal's bands, which is crude at 10²¹ per cm³. Phonon drag and polarons are left out, and whether the crystal can be so doped or so heated isn't calculated.", "The remaining notes are on the crystal's structure and ground state.", "A real form can lie above another if it is made at high pressure or temperature. DFT can also misrank two forms, as r²SCAN puts rutile above anatase, and hcp Co above bcc."], "caution": "Some of these results are doubtful; see the notes after them.", "values": {"net_doping_per_cm3": [1e+18, 1e+19, 1e+20, 1e+21], "seebeck_coefficient_microvolt_per_K": {"300 K": [19, -52, -78, -60], "600 K": [10, -7, -117, -102], "900 K": [-1, -8, -75, -134]}, "seebeck_coefficient_with_scattering_by_density_of_states_microvolt_per_K": {"300 K": [11, 7, -24, -20], "600 K": [-8, -10, -18, -13], "900 K": [1, 0, -7, -20]}, "seebeck_coefficient_by_axis_microvolt_per_K": {"a": {"300 K": [14, -56, -74, -56], "600 K": [8, -8, -106, -97], "900 K": [1, -6, -68, -131]}, "c": {"300 K": [93, 8, -139, -74], "600 K": [27, -2, -202, -117], "900 K": [-9, -19, -115, -143]}}, "conductivity_over_relaxation_time_1e18_per_ohm_m_s": {"300 K": [2.2, 2.3, 8.6, 49], "600 K": [6.3, 6.3, 8.8, 46], "900 K": [12, 12, 13, 45]}, "conductivity_over_relaxation_time_by_axis_1e18_per_ohm_m_s": {"a": {"300 K": [3.0, 3.3, 12, 55], "600 K": [8.6, 8.6, 12, 54], "900 K": [16, 16, 17, 53]}, "c": {"300 K": [0.43, 0.41, 1.6, 35], "600 K": [1.9, 1.9, 2.8, 32], "900 K": [5.4, 5.4, 5.9, 29]}}, "undoped_seebeck_coefficient_microvolt_per_K": {"300 K": 28, "600 K": 12, "900 K": 0}, "undoped_seebeck_coefficient_with_scattering_by_density_of_states_microvolt_per_K": {"300 K": 11, "600 K": -8, "900 K": 1}, "undoped_seebeck_coefficient_by_axis_microvolt_per_K": {"a": {"300 K": 22, "600 K": 10, "900 K": 1}, "c": {"300 K": 102, "600 K": 30, "900 K": -7}}, "undoped_conductivity_over_relaxation_time_1e18_per_ohm_m_s": {"300 K": 2.2, "600 K": 6.3, "900 K": 12}, "undoped_conductivity_over_relaxation_time_by_axis_1e18_per_ohm_m_s": {"a": {"300 K": 3.0, "600 K": 8.6, "900 K": 16}, "c": {"300 K": 0.44, "600 K": 1.9, "900 K": 5.4}}, "undoped_carriers_of_each_sign_per_cm3": {"300 K": 8.9e+18, "600 K": 4.1e+19, "900 K": 1e+20}, "fermi_level_above_the_conduction_band_bottom_eV": {"300 K": [0.0, 0.02, 0.12, 0.3], "600 K": [0.02, 0.02, 0.08, 0.29], "900 K": [0.02, 0.02, 0.06, 0.26]}, "conductivity_mass_in_electron_masses": {"300 K": [0.25, 0.26, 0.33, 0.58], "600 K": [0.36, 0.36, 0.4, 0.61], "900 K": [0.48, 0.48, 0.5, 0.64]}, "seebeck_mass_in_electron_masses": {"300 K": [0.55, 0.56, 0.6, 2.0], "600 K": [0.77, 0.78, 0.89, 1.8], "900 K": [1.2, 1.2, 1.3, 1.8]}, "highest_power_factor_over_relaxation_time_1e10_W_per_m_K2_s": {"300 K": 18, "600 K": 48, "900 K": 80}, "doping_at_that_power_factor_per_cm3": {"300 K": 8e+20, "600 K": 1e+21, "900 K": 1e+21}, "seebeck_coefficient_at_that_power_factor_microvolt_per_K": {"300 K": -67, "600 K": -102, "900 K": -134}, "with_a_coefficient_of_at_least_100_microvolt_per_K": {"highest_power_factor_over_relaxation_time_1e10_W_per_m_K2_s": {"300 K": 5.3}, "doping_at_that_power_factor_per_cm3": {"300 K": 5e+19}, "seebeck_coefficient_at_that_power_factor_microvolt_per_K": {"300 K": -101}}, "overlap_of_these_bands_eV": 0.03}, "structure": {"cell": {"a": 5.372, "c": 12.526}, "sites": [["K", "4f", "1/3", "2/3", 0.5913], ["Tl", "2b", 0, 0, 0.25], ["Tl", "2c", "1/3", "2/3", 0.25]], "relaxed_in": "r²SCAN", "starting_structure": "a calculated one from the Materials Project"}, "ground_state": {"method": "r²SCAN", "program": "dft", "energy_above_hull_meV_per_atom": 35, "magnetic_order": "none"}, "notes_on_the_results": {"notes": ["The bands are r²SCAN's, corrected by a fit to HSE06's own levels at 52 k-points. Near the edges the fit misses a point that is left out of it by about 11 meV, on average.", "The bands have an overlap of 0.03 eV, against a gap of 0.02 eV in r²SCAN with spin–orbit coupling. A narrow gap or an overlap can change much with the method, and these results with it. HSE06 was made self-consistent on a thin k-mesh, which can widen a narrow gap by about 0.05 eV.", "Within 0.3 eV of their bottom, the conduction bands have minima at K (2 valleys), at H (2 valleys, 0.17 eV higher) and at a point near k = (0.5, 0, 0.39) (6 valleys, 0.20 eV higher). Here k is in the reciprocal axes of the conventional cell. Near the valence band's top the fit misses one of HSE06's own levels by 27 meV. Valleys with a barrier of under 15 meV between them count as one.", "If the real crystal has a gap, even HSE06 may leave it too narrow or closed, since the structure was relaxed without one, which can move the bonds that set it.", "The undoped crystal's own electrons and holes change the coefficient by 10 μV/K or more up to 10¹⁹ per cm³ at 300 K, up to 10²⁰ at 600 K and up to 10²⁰ at 900 K, and the second set's often at heavier doping and lower temperature too. Those values, of which some even have their sign reversed, hang on the overlap, and on giving electrons and holes the same relaxation time.", "The undoped values hang on the overlap, and the coefficient above all on the assumption that electrons and holes have the same relaxation time. At 600 K the two sets disagree even in its sign, so the bands alone don't settle it.", "The highest power factor is sought among the dopings of 10¹⁷ to 10²¹ per cm³ that give the coefficient the carriers' own sign, and leave the Fermi level within 0.5 eV of the overlap. At 600 and 900 K it is still rising at one of those limits. At 300 K its coefficient is under 100 μV/K in size, so the carriers' own conduction of heat would leave a poor thermoelectric.", "The remaining notes are on the crystal's structure and ground state.", "The crystal lies 35 meV per atom above another structure of this formula, one from the Materials Project in space group Cmce.", "The ground state's bands, in r²SCAN, touch or overlap only slightly, and that functional can close a real gap.", "Spin–orbit coupling takes the ground state's density of states at the Fermi level from 0.15 to 0.07 per eV per atom."]}, "run_times": {"this_property": ["r²SCAN+SOC single point with band energies, 8 runs (8 atoms, 256 k-points): from 9 s (bands at 4 k-points) to 40 s (bands at 82 k-points) on 16 vCPUs (Intel Xeon), summing to 2.6 min.", "Gaussian-process model of a hybrid's correction to the bands, 4 runs: 1 s each on 4 vCPUs (AMD EPYC), summing to 4 s.", "HSE06+SOC single point with band energies, 3 runs (8 atoms, 18 k-points, light settings): from 2.2 min (bands at 14 k-points) to 3.6 min (bands at 18 k-points) on 16 vCPUs (Intel Xeon), summing to 8.1 min.", "BoltzTraP2, band interpolation and Boltzmann transport (8 atoms, 7 bands, 214 irreducible k-points): 6 s on 4 vCPUs (AMD EPYC).", "BoltzTraP2, band interpolation and search for valleys (8 atoms, 7 bands, 214 irreducible k-points): 5 s on 4 vCPUs (AMD EPYC).", "Together these used 2.9 vCPU-hours."]}}